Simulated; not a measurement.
{"formula": "ZnGaF6", "space_group": "R-3", "property": "a calculation that gave no result", "of": {"calculation": "the spins' linear response", "settings": {"transition": "Curie", "functional": "r2SCAN"}}, "method": {"name": "the spins' linear response, for the crystal as relaxed in r²SCAN", "program": "dft"}, "notes": ["The remaining notes are on the crystal's structure and ground state.", "By the formula's charges, its anions' p bands have holes, which r²SCAN tends to spread too far. A real crystal would probably trap those, on single anions or between two, and so have a wider gap.", "r²SCAN can choose the wrong magnetic order, or give one to a crystal that really has none."], "caution": "The crystal's structure or ground state is in some doubt; see the notes after the results.", "structure": {"cell": {"a": 4.935, "c": 13.279}, "sites": [["Zn", "3a", 0, 0, 0], ["Ga", "3b", 0, 0, 0.5], ["F", "18f", 0.0046, 0.3711, 0.2486]], "relaxed_in": "r²SCAN", "starting_structure": "a calculated one from the Alexandria database"}, "ground_state": {"method": "r²SCAN", "program": "dft", "energy_above_hull_meV_per_atom": 82, "magnetic_order": "ferromagnetic", "kind_of_order_is_decided_in_this_method": false}, "notes_on_the_results": {"notes": ["The calculation in r²SCAN gave no ordering temperature. The response didn't end in the time that it was given, so there are no values.", "The remaining notes are on the crystal's structure and ground state.", "The magnetic order is undecided, since the lowest states are too close to rank with confidence.", "A distortion to a lower symmetry strains the crystal by up to 2.9% and shifts atoms by up to 0.05 Å, which is averaged out in the structure that is given."]}, "run_times": {"this_calculation": ["r²SCAN single point (32 atoms, 50 k-points, spin-polarised, light settings): 23 s on 16 vCPUs (Intel Xeon).", "r²SCAN single point with exchange couplings, unfinished (32 atoms, 280 k-points, spin-polarised): 5.0 h on 32 vCPUs (Intel Xeon).", "Together these used 160 vCPU-hours."]}}